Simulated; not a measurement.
{"material": "amorphous SiO₂/largely crystalline HfO₂ with an oxide layer of 50% Ga and 50% Sc", "family": "dipole layers between amorphous silica and largely crystalline hafnia", "design": {"dopant": "Ga", "codopant": "Sc", "share": 50}, "added_cations_1e14_per_cm2": {"Ga": 3.63, "Sc": 3.63}, "method": "Learned potentials made this structure. NEP89 quenched the two films, and PET-MAD relaxed them, and then, with every mass set to 25 u, melted the middle of the stack at 5000 K, held it at 3200 K for 4.5 ps, cooled it to 1400 K in 9 ps and then to 100 K, and relaxed it. r²SCAN at 500 eV (PAW, Γ point, dipole correction) then relaxed it for up to 12 steps, towards 0.12 eV/Å. Atoms tagged 0 stayed where the potentials put them, and those tagged 2 moved as one body. The undoped stacks' and crystalline oxides' values were calculated beforehand in the DFT code, with the same PAW files. A threshold shift is the vacuum step of a blank, which is the same stack with a layer of HfO₂, less this stack's.", "check_against_measurements": "This method missed its check: for six elements, differences between mean shifts were 0.32 V off, where 0.25 was allowed and predicting no change gives 0.44. That supports a large change's direction, and not its size. The other quantities are unchecked. No measured shift was compared for Ga. Measured with Sc alone, in other stacks: −0.05 V for a whole film of its oxide, with fixed charge taken out (Adachi et al., ECS Transactions 11(4), 157, 2007).", "limits": "There is no silicon channel, gate metal or fixed charge, and the layer was put at the interface by hand. The potentials have no explicit long-range electrostatics. PET-MAD's energies favour large dipoles more than r²SCAN's do, so it probably exaggerates differences between layers. The slab's free faces can set its gap. The melt's height is fixed by an assumed volume for each oxide, which the added thickness mostly repeats.", "note": "This is one small glass. Its step scatters from glass to glass by 0.6 to 1.2 V, depending on the layer, so only the mean of many is a prediction. A state's shares are as the DFT code divides it among the atoms, and another division would give other shares.", "zero_of_the_shifts": "The blank only adds HfO₂ to HfO₂, which should shift nothing, yet its vacuum step lies 0.26 ± 0.05 V from that of the stack with no layer, for an unknown cause. So the zero of these shifts is unsure by about that much, and those from the blank were mostly more negative than the measured ones. This layer's mean shift is negative from the blank and positive from the stack with no layer, so the calculation doesn't show which way it moves a threshold.", "threshold_shift_of_all_cells_V": {"mean": -0.052, "standard_error": 0.061, "cells": 126, "mean_from_the_stack_with_no_layer": 0.207}, "r2SCAN": {"vacuum_step_hafnia_less_silica_eV": -1.036, "slab_gap_eV": 4.097, "highest_filled_state_shares": {"Si": 0.0, "O": 0.96, "Hf": 0.04, "Ga": 0.0, "Sc": 0.0}, "lowest_empty_state_shares": {"Si": 0.02, "O": 0.52, "Hf": 0.23, "Ga": 0.1, "Sc": 0.13}, "threshold_shift_V": -0.985, "largest_force_left_eV_per_angstrom": 0.089, "dopants": {"Ga": {"effective_coordination_number": 3.66, "oxygen_bond_angstrom": 1.822, "share_of_its_oxygens_on_Si": 0.46, "share_of_its_oxygens_on_Hf": 0.46}, "Sc": {"effective_coordination_number": 4.9, "oxygen_bond_angstrom": 2.088, "share_of_its_oxygens_on_Si": 0.13, "share_of_its_oxygens_on_Hf": 0.73}}, "Si_O_Si_bridges": 44, "oxygens_on_one_Si": 8, "O_O_bonds": 0}, "structure_from_the_learned_potentials": {"cell_angstrom": [10.5, 10.5, 29.0], "elements": "Si O O Si O O Si O O O O O O O O O O O Si Si O Si O O O O Si Si O O Si O O Si Si O Si O Si Si O O O O Si Si O O O O O O O Si Si O O O Si Si Si O O Si O O O Si O O O Si O Hf Hf O Hf O O O Hf O O Hf O O O O O O Hf Hf Hf O O O O Hf O Hf Hf O O Hf Hf O O Hf O Hf Hf O Hf O Hf O Hf O O O O O Hf O O Hf O O O Hf O O O O O O O O O O O Hf O Hf Ga O O Sc O O Sc Ga O Ga O O O Sc O Ga O O Sc O", "tags": "11011001011100100110111101100100010001010000011110010010001101101000101011122212211221222112121122221112122112222112111122112212112121122122111211111111111111111111", "positions_angstrom": [[4.014, 9.74, 11.708], [3.414, 6.654, 10.024], [6.627, 9.704, 5.607], [9.19, 1.632, 11.951], [9.536, 5.877, 11.728], [6.718, 4.893, 7.8], [4.509, 2.993, 8.514], [5.886, 2.921, 9.358], [7.6, 8.615, 7.898], [0.101, 0.647, 12.304], [4.282, 5.65, 12.374], [6.744, 9.236, 10.477], [5.556, 5.339, 5.463], [1.045, 4.351, 6.124], [4.099, 9.882, 10.106], [8.348, 3.036, 8.464], [1.243, 9.675, 5.738], [7.567, 4.569, 10.441], [0.868, 6.257, 15.675], [0.204, 8.68, 6.514], [3.701, 8.221, 12.082], [6.972, 10.007, 11.895], [2.788, 0.183, 12.262], [0.466, 7.225, 10.049], [4.457, 6.346, 7.583], [7.849, 0.854, 11.536], [3.314, 6.691, 11.659], [7.862, 9.688, 6.683], [9.864, 2.401, 6.427], [0.942, 4.58, 10.536], [4.021, 10.445, 8.623], [7.293, 3.114, 6.015], [2.915, 6.08, 5.49], [0.668, 3.076, 10.068], [3.371, 5.82, 8.646], [4.822, 3.277, 6.934], [7.117, 3.914, 9.044], [9.744, 2.572, 10.759], [1.555, 5.878, 6.38], [8.007, 5.974, 11.142], [3.652, 4.265, 9.063], [3.831, 10.454, 5.503], [1.917, 5.953, 7.961], [3.85, 1.557, 8.713], [6.113, 4.17, 6.462], [1.489, 0.524, 11.375], [7.08, 6.448, 12.322], [1.254, 5.692, 17.155], [5.398, 10.28, 12.405], [1.891, 1.73, 6.356], [5.171, 9.845, 7.642], [1.7, 1.965, 10.684], [8.015, 0.734, 7.172], [0.844, 2.901, 6.86], [0.53, 6.027, 11.139], [9.223, 9.119, 6.005], [2.683, 10.059, 7.788], [0.941, 3.118, 8.474], [0.203, 8.758, 9.685], [7.834, 8.524, 9.51], [2.395, 0.167, 6.301], [1.755, 6.435, 12.109], [9.204, 9.238, 10.049], [8.362, 2.306, 6.993], [1.222, 9.79, 10.393], [4.749, 7.971, 5.584], [0.517, 7.113, 6.122], [4.431, 6.442, 5.969], [7.948, 6.966, 9.854], [0.293, 8.938, 8.121], [9.064, 2.127, 13.504], [5.069, 9.499, 6.042], [0.018, 10.181, 15.297], [2.703, 2.164, 19.475], [6.136, 3.206, 18.618], [3.885, 9.171, 21.717], [5.002, 7.422, 22.006], [6.368, 0.419, 23.478], [1.998, 7.35, 15.24], [3.884, 5.676, 21.718], [5.0, 0.421, 22.004], [10.09, 7.246, 19.921], [4.977, 9.547, 18.454], [7.666, 9.165, 23.107], [3.885, 2.173, 21.716], [9.202, 5.653, 18.055], [9.136, 5.668, 21.718], [6.412, 2.165, 21.52], [8.81, 0.415, 23.529], [7.605, 7.952, 19.321], [6.019, 7.828, 18.036], [2.417, 9.169, 23.111], [3.936, 5.627, 18.88], [3.561, 3.923, 23.53], [6.423, 5.089, 14.799], [2.401, 4.292, 19.244], [8.81, 3.914, 23.528], [5.0, 3.924, 22.004], [8.815, 7.417, 23.535], [7.662, 2.164, 23.104], [4.271, 0.507, 17.18], [9.474, 0.405, 19.993], [2.41, 9.734, 17.654], [2.415, 2.171, 23.106], [3.199, 8.935, 19.379], [1.119, 3.922, 23.48], [9.137, 9.165, 21.717], [0.94, 0.682, 17.057], [4.618, 4.246, 17.398], [10.254, 7.417, 22.009], [10.25, 3.916, 22.005], [1.166, 9.16, 21.527], [7.665, 5.666, 23.107], [10.01, 9.389, 17.688], [9.239, 9.016, 19.44], [3.566, 7.424, 23.537], [0.797, 5.625, 19.07], [4.446, 9.576, 15.703], [4.95, 4.181, 19.945], [9.644, 1.84, 17.117], [6.413, 9.163, 21.523], [6.373, 7.417, 23.48], [5.289, 3.682, 15.667], [4.291, 7.022, 17.239], [6.369, 3.92, 23.478], [2.414, 5.672, 23.11], [7.219, 3.64, 16.759], [1.162, 2.165, 21.522], [7.786, 3.77, 19.68], [9.303, 2.245, 19.149], [6.413, 5.667, 21.522], [2.988, 0.283, 20.081], [1.163, 5.665, 21.524], [0.847, 1.654, 18.871], [4.694, 1.788, 18.815], [3.561, 0.423, 23.528], [9.134, 2.164, 21.714], [7.436, 1.552, 18.444], [1.123, 7.416, 23.485], [1.119, 0.421, 23.479], [10.251, 4.015, 19.886], [8.089, 5.744, 19.669], [4.799, 7.369, 19.81], [10.251, 0.416, 22.005], [10.409, 1.104, 14.22], [7.253, 7.671, 16.375], [7.572, 9.276, 13.181], [7.933, 5.677, 16.439], [9.819, 6.861, 15.639], [7.644, 10.178, 15.831], [7.732, 1.558, 16.504], [3.698, 7.812, 15.628], [0.829, 4.923, 14.717], [5.7, 6.096, 13.415], [2.327, 7.022, 19.299], [5.114, 7.528, 14.417], [1.243, 1.917, 15.142], [9.182, 8.812, 15.956], [6.549, 5.802, 18.321], [1.94, 3.568, 14.907], [5.576, 1.691, 16.086], [2.702, 1.761, 17.284], [6.254, 9.178, 14.711], [3.657, 3.636, 14.605]]}, "structure_after_r2SCAN": {"cell_angstrom": [10.5, 10.5, 29.0], "elements": "Si O O Si O O Si O O O O O O O O O O O Si Si O Si O O O O Si Si O O Si O O Si Si O Si O Si Si O O O O Si Si O O O O O O O Si Si O O O Si Si Si O O Si O O O Si O O O Si O Hf Hf O Hf O O O Hf O O Hf O O O O O O Hf Hf Hf O O O O Hf O Hf Hf O O Hf Hf O O Hf O Hf Hf O Hf O Hf O Hf O O O O O Hf O O Hf O O O Hf O O O O O O O O O O O Hf O Hf Ga O O Sc O O Sc Ga O Ga O O O Sc O Ga O O Sc O", "tags": "11011001011100100110111101100100010001010000011110010010001101101000101011122212211221222112121122221112122112222112111122112212112121122122111211111111111111111111", "positions_angstrom": [[4.016, 9.769, 11.704], [3.415, 6.664, 10.015], [6.627, 9.704, 5.607], [9.194, 1.656, 11.923], [9.535, 5.872, 11.717], [6.718, 4.893, 7.8], [4.509, 2.993, 8.514], [5.886, 2.923, 9.355], [7.6, 8.615, 7.898], [0.101, 0.676, 12.285], [4.292, 5.703, 12.374], [6.748, 9.245, 10.458], [5.556, 5.339, 5.463], [1.045, 4.351, 6.124], [4.093, 9.884, 10.099], [8.348, 3.036, 8.464], [1.243, 9.675, 5.738], [7.564, 4.574, 10.437], [0.951, 6.442, 15.608], [0.204, 8.68, 6.514], [3.689, 8.254, 12.065], [6.974, 10.036, 11.866], [2.787, 0.204, 12.26], [0.459, 7.216, 10.034], [4.457, 6.346, 7.583], [7.844, 0.892, 11.515], [3.311, 6.723, 11.65], [7.862, 9.688, 6.683], [9.864, 2.401, 6.427], [0.956, 4.579, 10.546], [4.021, 10.445, 8.623], [7.293, 3.114, 6.015], [2.915, 6.08, 5.49], [0.68, 3.08, 10.064], [3.371, 5.82, 8.646], [4.822, 3.277, 6.934], [7.117, 3.914, 9.044], [9.748, 2.583, 10.723], [1.555, 5.878, 6.38], [8.013, 5.987, 11.117], [3.652, 4.265, 9.063], [3.831, 10.454, 5.503], [1.917, 5.953, 7.961], [3.85, 1.557, 8.713], [6.113, 4.17, 6.462], [1.488, 0.524, 11.365], [7.071, 6.513, 12.258], [1.378, 5.826, 17.062], [5.406, 10.329, 12.359], [1.891, 1.73, 6.356], [5.171, 9.845, 7.642], [1.705, 1.958, 10.664], [8.015, 0.734, 7.172], [0.844, 2.901, 6.86], [0.531, 6.029, 11.136], [9.223, 9.119, 6.005], [2.683, 10.059, 7.788], [0.941, 3.118, 8.474], [0.203, 8.752, 9.686], [7.841, 8.524, 9.506], [2.395, 0.167, 6.301], [1.754, 6.46, 12.095], [9.208, 9.241, 10.048], [8.362, 2.306, 6.993], [1.226, 9.775, 10.401], [4.749, 7.971, 5.584], [0.517, 7.113, 6.122], [4.431, 6.442, 5.969], [7.975, 6.964, 9.818], [0.293, 8.938, 8.121], [9.097, 2.213, 13.453], [5.069, 9.499, 6.042], [0.15, 10.35, 15.255], [2.787, 2.362, 19.435], [6.249, 3.379, 18.565], [4.053, 9.386, 21.642], [5.171, 7.637, 21.93], [6.536, 0.634, 23.403], [2.075, 7.546, 15.189], [4.052, 5.891, 21.642], [5.168, 0.636, 21.928], [10.204, 7.447, 19.841], [5.087, 9.755, 18.443], [7.834, 9.38, 23.031], [4.053, 2.388, 21.64], [9.314, 5.834, 17.967], [9.304, 5.883, 21.642], [6.58, 2.38, 21.444], [8.978, 0.63, 23.453], [7.727, 8.18, 19.218], [6.12, 8.041, 17.976], [2.586, 9.384, 23.035], [4.056, 5.815, 18.836], [3.729, 4.138, 23.454], [6.49, 5.264, 14.773], [2.519, 4.496, 19.197], [8.978, 4.128, 23.452], [5.168, 4.139, 21.928], [8.983, 7.632, 23.459], [7.831, 2.379, 23.029], [4.364, 0.699, 17.163], [9.59, 0.618, 19.934], [2.52, 9.918, 17.594], [2.583, 2.386, 23.03], [3.304, 9.121, 19.325], [1.287, 4.137, 23.404], [9.305, 9.38, 21.642], [1.034, 0.877, 17.007], [4.738, 4.448, 17.362], [10.422, 7.632, 21.934], [10.418, 4.131, 21.929], [1.334, 9.375, 21.451], [7.833, 5.881, 23.031], [10.123, 9.611, 17.649], [9.352, 9.229, 19.391], [3.735, 7.639, 23.461], [0.918, 5.824, 18.982], [4.607, 9.721, 15.721], [5.116, 4.405, 19.883], [9.73, 2.023, 17.045], [6.582, 9.378, 21.447], [6.541, 7.632, 23.404], [5.363, 3.855, 15.63], [4.388, 7.223, 17.209], [6.537, 4.135, 23.402], [2.583, 5.887, 23.034], [7.317, 3.817, 16.71], [1.33, 2.38, 21.446], [7.904, 3.98, 19.596], [9.406, 2.448, 19.082], [6.581, 5.882, 21.446], [3.042, 0.475, 19.997], [1.331, 5.88, 21.448], [0.93, 1.878, 18.805], [4.783, 1.986, 18.783], [3.729, 0.638, 23.453], [9.302, 2.379, 21.638], [7.54, 1.727, 18.396], [1.292, 7.631, 23.41], [1.287, 0.636, 23.404], [10.36, 4.242, 19.815], [8.236, 5.946, 19.595], [4.929, 7.56, 19.748], [10.419, 0.631, 21.929], [10.485, 1.266, 14.186], [7.318, 7.894, 16.276], [7.602, 9.306, 13.134], [7.985, 5.854, 16.402], [9.917, 7.063, 15.602], [7.785, 10.381, 15.739], [7.823, 1.742, 16.442], [3.774, 7.991, 15.602], [0.887, 5.122, 14.633], [5.708, 6.221, 13.387], [2.43, 7.222, 19.229], [5.144, 7.666, 14.364], [1.295, 2.124, 15.094], [9.304, 9.008, 15.912], [6.701, 6.032, 18.22], [1.994, 3.778, 14.905], [5.668, 1.876, 16.078], [2.792, 1.951, 17.226], [6.385, 9.241, 14.74], [3.711, 3.849, 14.618]]}, "run_times": ["melt and quench of 2 cells with the learned potential PET-MAD, 64 runs (164 atoms): 2,582 to 6,351 s each on 4 vCPUs (AMD EPYC, Intel Xeon).", "r²SCAN relaxation, 127 runs (164 atoms): 113 to 1,102 s each on 16 vCPUs (AMD EPYC, Intel Xeon).", "HSE06 single point, 4 runs (164 atoms): 692 to 893 s each on 16 vCPUs (AMD EPYC, Intel Xeon)."]}